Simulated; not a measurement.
{"formula": "MgIn5", "space_group": "P-6m2", "property": "orbital make-up of the electronic states", "method": {"name": "r²SCAN, with Löwdin's projections of the states", "program": "our DFT code", "known_error": "In our tests on 61 crystals, our DFT code and VASP agreed within 0.05 eV on a centre and 1 point on a share nine times in ten, but another choice of orbitals often changes a share by 10 to 60% of itself, and typically moves a centre by 0.1 eV, or by 0.3 for an early metal's d and 0.7 for a metal's p."}, "notes": ["Our DFT code projects the states on free atoms' orbitals, made orthogonal by Löwdin's method, and our own script averages over energy, so counts and shares are approximate.", "A shell's centre is the mean energy of the middle 80% of its filled states, over all its element's atoms, and its marks are the means around their 10% and 90% points. Its count includes its share of the bonds, so a formally empty shell has one too.", "Energies are from the Fermi level, and states are counted down to −17 eV. A shell may have gaps between its marks, so its centre is a mean and needn't be a level. Weight in a distant band can pull a mark far out, and the centre too.", "Densities of states are of both spins, and are converged to about 5%, except beside narrow peaks and in dips. Those at the Fermi level are averaged over about 0.1 eV, so beside a steep edge they take in its tail.", "The rest of the states lies in shells that aren't named, such as most elements' outer s, or in no orbital, as between the atoms. Most metals' empty p shells aren't projected on, so their neighbours' counts and shares take in part of that weight.", "These states are calculated without spin–orbit coupling, which would split In 5p."], "caution": "The crystal's structure or ground state is in some doubt; see the notes after the results.", "structure": {"cell": {"a": 3.341, "c": 15.8}, "sites": [["Mg", "1a", 0, 0, 0], ["In", "1d", "1/3", "2/3", 0.5], ["In", "2g", 0, 0, 0.3244], ["In", "2h", "1/3", "2/3", 0.1554]], "relaxed_in": "r²SCAN", "starting_structure": "a calculated one from the Materials Project"}, "values": {"filled_shells": {"In 5s": {"electrons_per_atom": 1.4, "centre_eV": -4.55, "lower_mark_eV": -8.4, "upper_mark_eV": -1.0}, "In 5p": {"electrons_per_atom": 1.8, "centre_eV": -3.48, "lower_mark_eV": -7.7, "upper_mark_eV": -0.5}}, "states_at_the_fermi_level_per_eV_per_atom": 0.44, "mean_states_per_eV_per_atom_in_ranges_from_the_fermi_level": {"−1.5 to 0 eV": 0.42, "−0.3 to 0 eV": 0.47, "0 to 0.3 eV": 0.41, "0 to 1.5 eV": 0.47}, "shares_at_the_fermi_level_percent": {"In 5p": 64, "In 5s": 25, "the rest": 11}, "states_at_the_fermi_level_per_eV_per_atom_of_its_element": {"In 5s": 0.13, "In 5p": 0.34}}, "ground_state": {"method": "r²SCAN", "program": "our DFT code", "energy_above_hull_meV_per_atom": 54, "magnetic_order": "none"}, "notes_on_the_results": {"notes": ["Within 1.5 eV of the Fermi level the density of states, per eV and atom and averaged over about 0.1 eV, is highest (0.54) at +1.30 eV. Within 1.5 eV of the Fermi level it is lowest (0.37) at −0.80 eV.", "The remaining notes are on the crystal's structure and ground state.", "Another structure of this formula, one from Alexandria in space group Cmmm, lies 25 meV per atom below the crystal."]}, "run_times": {"this_property": ["Our DFT code, r²SCAN single point with density of states (6 atoms, 432 k-points, 2,645-point k-mesh for the density of states): 85 s on 4 vCPUs (Intel Xeon)."]}}